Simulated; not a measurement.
{"formula": "LaPd3Zn2", "space_group": "P6/mmm", "property": "electric field gradients and quadrupole couplings", "method": {"name": "r²SCAN", "program": "our DFT code", "known_error": "In our tests on 74 crystals, 83 quadrupole couplings of various elements lay typically 10% from the measured ones, and within 25% four times in five, though small ones can be far off."}, "notes": ["The gradients are for atoms at rest. Vzz is the tensor's principal value of largest size. A coupling is the size of eQVzz/h, for the isotope's tabulated quadrupole moment Q (Stone, IAEA, INDC(NDS)-0833, 2021).", "The gradient at Pd is what is left of large parts that cancel. In our repeats of gradients over 0.3 × 10²¹ V/m² that passed our other checks, our DFT code's and VASP's sizes differed by over a quarter at 3 of 36 sites of Pd and 12 of 55 of Pt."], "caution": "Some of these results are doubtful; see the notes after them.", "values": {"sites": {"La": {"Vzz_1e21_V_per_m2": 8.09, "asymmetry": 0.0, "Vzz_axis": "along c", "isotope": "139La", "quadrupole_coupling_size_MHz": 40.3, "highest_NQR_line_MHz": 8.63}, "Pd": {"Vzz_1e21_V_per_m2": -9.47, "asymmetry": 0.24, "isotope": "105Pd", "quadrupole_coupling_size_MHz": 151, "highest_NQR_line_MHz": 44.8}, "Zn": {"Vzz_1e21_V_per_m2": -6.09, "asymmetry": 0.0, "isotope": "67Zn", "quadrupole_coupling_size_MHz": 18.0, "highest_NQR_line_MHz": 5.39}}}, "structure": {"cell": {"a": 5.58, "c": 3.999}, "sites": [["La", "1a", 0, 0, 0], ["Pd", "3g", 0.5, 0, 0.5], ["Zn", "2c", "1/3", "2/3", 0]], "relaxed_in": "r²SCAN", "starting_structure": "a calculated one, made by putting other elements into a structure from the Materials Project or the Crystallography Open Database and relaxing it with the learned potential PET-OMat"}, "ground_state": {"method": "r²SCAN", "program": "our DFT code", "energy_above_hull_meV_per_atom": 0, "magnetic_order": "none"}, "notes_on_the_results": {"notes": ["At Pd and Zn, a coarser mesh of k-points may change the gradient by up to a quarter, or by 0.04 × 10²¹ V/m² where it is small."]}, "run_times": {"this_property": ["Our DFT code, r²SCAN single point with electric field gradients (6 atoms, 4,725 k-points): 13 s on 16 vCPUs (AMD EPYC).", "Our DFT code, r²SCAN single point with electric field gradients (6 atoms, 2,304 k-points): 21 s on 4 vCPUs (AMD EPYC).", "Together these used 4.9 vCPU-minutes."]}}